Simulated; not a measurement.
{"formula": "Hf2NbC3", "space_group": "Pnma", "property": "electric field gradients and quadrupole couplings", "method": {"name": "r²SCAN", "program": "dft", "known_error": "In our tests on 74 crystals, 83 quadrupole couplings of various elements lay typically 10% from the measured ones, and within 25% four times in five, though small ones can be far off."}, "notes": ["The gradients are for atoms at rest. Vzz is the tensor's principal value of largest size. A coupling is the size of eQVzz/h, for the isotope's tabulated quadrupole moment Q (Stone, IAEA, INDC(NDS)-0833, 2021). A site's number counts its element's sites in the structure's order.", "Spin–orbit coupling is left out, which can move the gradients at and beside Hf. In our tests it moved some heavy elements' by next to nothing, and Bi's in Bi₂Se₃ by over half."], "caution": "Some of these results are doubtful; see the notes after them.", "structure": {"cell": {"a": 6.478, "b": 4.583, "c": 9.721}, "sites": [["Hf", "4c", 0.1239, 0.25, 0.2493], ["Hf", "4c", 0.1266, 0.25, 0.9171], ["Nb", "4c", 0.124, 0.25, 0.5844], ["C", "4c", 0.3719, 0.25, 0.4179], ["C", "4c", 0.3753, 0.25, 0.7507], ["C", "4c", 0.3778, 0.25, 0.0817]], "relaxed_in": "r²SCAN", "starting_structure": "a calculated one from the Alexandria database"}, "values": {"sites": {"Hf1": {"Vzz_1e21_V_per_m2": 3.76, "asymmetry": 0.35, "isotope": "177Hf", "quadrupole_coupling_size_MHz": 306, "highest_NQR_line_MHz": 64.9}, "Hf2": {"Vzz_1e21_V_per_m2": 3.18, "asymmetry": 0.47, "isotope": "177Hf", "quadrupole_coupling_size_MHz": 259, "highest_NQR_line_MHz": 54.3}, "Nb": {"Vzz_1e21_V_per_m2": -2.2, "asymmetry": 0.87, "Vzz_axis": "towards a neighbouring C", "isotope": "93Nb", "quadrupole_coupling_size_MHz": 17.0, "highest_NQR_line_MHz": 2.66}, "C1": {"Vzz_1e21_V_per_m2": 0.21, "asymmetry": 0.4}, "C2": {"Vzz_1e21_V_per_m2": 0.26, "asymmetry": 0.1}, "C3": {"Vzz_1e21_V_per_m2": -0.35, "asymmetry": 0.95}}}, "ground_state": {"method": "r²SCAN", "program": "dft", "energy_above_hull_meV_per_atom": 5, "magnetic_order": "none"}, "notes_on_the_results": {"notes": ["At Nb, a coarser mesh of k-points changes the gradient by 5%.", "By Löwdin's projections, Nb's d orbitals hold 3.81 electrons, and dxy + dx²−y² − (dxz + dyz)/2 − dz² is −0.03, with z along the axis of Vzz. These counts move charge from anions to cations, so they compare only between sites with like neighbours, and to about 0.03 electron. A positive imbalance makes Vzz more positive, but uneven p orbitals, which aren't counted, often outweigh it.", "At Hf1, Hf2, C1, C2 and C3, a coarser mesh of k-points may change the gradient by up to a quarter, or by 0.04 × 10²¹ V/m² where it is small.", "Where the asymmetry is near 1, Vzz's sign and axis say little."]}, "run_times": {"this_property": ["r²SCAN single point with electric field gradients, 2 runs (24 atoms): 21 s (320 k-points) and 35 s (660 k-points) on 16 vCPUs (AMD EPYC).", "r²SCAN single point (24 atoms, 320 k-points): 35 s on 16 vCPUs (AMD EPYC).", "Together these used 24 vCPU-minutes."]}}